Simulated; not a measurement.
{"formula": "Ca4Mn2Al2O11", "space_group": "Fmmm", "property": "band gap and magnetic moments under pressure", "method": {"name": "r²SCAN+U (U = 1.7 eV on Mn), from cells of slightly less and more volume with the shape and atoms relaxed, at 0 K", "program": "dft", "known_error": "In our tests of r²SCAN on nine mostly stiff crystals without moments, the gap's dE/d ln V was on average 1.0 eV from the measured one and its dE/dP 7 meV per GPa, though a soft crystal's error per GPa can be many times that, and those tests say nothing of a magnet's slopes."}, "notes": ["The remaining notes are on the crystal's structure and ground state.", "In our tests on oxides, the gap in r²SCAN with a U missed measured ones by 0.5 eV on average, and was about as often too wide as too narrow.", "r²SCAN+U can choose the wrong magnetic order, or give one to a crystal that really has none."], "values": {"gap_slope_with_pressure_meV_per_GPa": 9.7, "gap_slope_with_log_volume_eV": -1.6, "least_direct_gap_slope_with_log_volume_eV": -1.6, "log_moment_slope_with_log_volume": 0.49, "hydrostatic_bulk_modulus_GPa": 165}, "structure": {"cell": {"a": 7.451, "b": 7.592, "c": 29.24}, "sites": [["Ca", "16m", 0, 0.2216, 0.0711], ["Ca", "16m", 0, 0.2484, 0.1933], ["Mn", "16n", 0.2424, 0, 0.3754], ["Al", "8d", 0.25, 0, 0.25], ["Al", "8g", 0.3243, 0, 0], ["O", "8f", 0.25, 0.25, 0.25], ["O", "8h", 0, 0.3353, 0], ["O", "8i", 0, 0, 0.1315], ["O", "8i", 0, 0, 0.2411], ["O", "8i", 0, 0, 0.3927], ["O", "16j", 0.25, 0.25, 0.1215], ["O", "16n", 0.2013, 0, 0.3157], ["O", "16n", 0.2115, 0, 0.0524]], "relaxed_in": "r²SCAN+U (U = 1.7 eV on Mn)", "starting_structure": "a calculated one from the Alexandria database"}, "ground_state": {"method": "r²SCAN+U", "program": "dft", "energy_above_hull_meV_per_atom": 43, "band_gap_eV": 0.12, "magnetic_order": "antiferromagnetic"}, "notes_on_the_results": {"notes": ["With 1% less and more volume (steps of 0.01 in ln V), and the shape and atoms relaxed, in the same magnetic order, the pressure changes by +1.69 and −1.61 GPa, which is a bulk modulus of 165 GPa. Each 1% of volume changes a by 0.34%, b by 0.29% and c by 0.37%.", "The r²SCAN+U gap changes by +17 meV when squeezed and by −15 meV when stretched, so dE/d ln V is −1.60 eV and dE/dP is 9.7 meV per GPa.", "The gap stays direct, so the least direct gap has nearly the same slope.", "The integral of the spin density's size, which is 0.35 μB per atom, changes by −0.48% when squeezed and by +0.50% when stretched, so d ln m/d ln V is 0.49."]}, "run_times": {"this_property": ["r²SCAN+U relaxation in a fixed cell, 6 runs (76 atoms, 48 k-points, spin-polarised): from 89 s (2 steps) to 2.8 min (6 steps) on 16 vCPUs (Intel Xeon), summing to 11 min.", "r²SCAN+U single point with band energies, 3 runs (76 atoms, 48 k-points, bands at 74 k-points, spin-polarised): 2.7 to 3.9 min each on 16 vCPUs (Intel Xeon), summing to 9.5 min.", "Together these used 5.5 vCPU-hours."]}}